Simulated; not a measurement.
{"formula": "HfAl3", "space_group": "I4/mmm", "property": "relaxed structure and ground state", "method": {"name": "r²SCAN+rVV10", "program": "dft", "spin_orbit_shift_from": {"band gap": "r²SCAN+rVV10+SOC", "formation energy": "r²SCAN+rVV10+SOC"}, "in_general": "The crystal is relaxed with density functional theory in a plane-wave PAW code, using r²SCAN+rVV10, with spin. That is r²SCAN, a meta-GGA functional, with the nonlocal rVV10 term for dispersion forces. DFT starts from a learned potential's guess (PET-MAD or PET-OMat) where that lies near the starting structure, and from the starting structure too where the guess goes far. A few collinear magnetic orders are tried wherever a moment survives, and the relaxation keeps the starting symmetry unless such an order lowers it. All this is at 0 K, for perfectly ordered crystals, without zero-point energy, spin–orbit coupling or a Hubbard U.", "caveats": ["In tests, the formation energies of hafnium's oxides and nitrides differed by up to 0.07 eV per atom between programs that used the same functional."]}, "structure": {"cell": {"a": 3.968, "c": 17.041}, "sites": [["Hf", "4e", 0, 0, 0.1194], ["Al", "4c", 0, 0.5, 0], ["Al", "4d", 0, 0.5, 0.25], ["Al", "4e", 0, 0, 0.375]], "relaxed_in": "r²SCAN+rVV10", "starting_structure": "a calculated one from the Materials Project", "before_relaxation": {"space_group": "I4/mmm", "cell": {"a": 3.97, "c": 17.086}, "sites": [["Hf", "4e", 0, 0, 0.1194], ["Al", "4c", 0, 0.5, 0], ["Al", "4d", 0, 0.5, 0.25], ["Al", "4e", 0, 0, 0.3751]]}}, "values": {"volume_Å3_per_atom": 16.77, "density_g_per_cm3": 6.42, "formation_energy_eV_per_atom": -0.438, "cohesive_energy_eV_per_atom": 4.92, "band_gap_eV": 0.0, "formation_energy_with_spin_orbit_eV_per_atom": -0.438, "band_gap_with_spin_orbit_eV": 0.0, "magnetic_order": "none"}, "notes_on_the_results": {"notes": ["Relaxed HfAl₃: space group I4/mmm, 8 atoms in the primitive cell, 16.77 Å³ per atom, 6.42 g/cm³", "Neighbours: Hf has 12 Al (4 at 2.81, 4 at 2.84 and 4 at 2.98 Å) [cuboctahedron]. Al1 has 8 Al (4 at 2.81 and 4 at 2.91 Å) and 4 Hf at 2.84 Å [cuboctahedron]. Al2 has 8 Al (4 at 2.81 and 4 at 2.91 Å) and 4 Hf at 2.98 Å [cuboctahedron]. Al3 has 4 Hf at 2.81 Å and 8 Al at 2.91 Å [cuboctahedron]. The shortest Hf–Hf distance is 3.97 Å.", "Formation energy: −0.438 eV per atom, from hcp Hf (space group P6_3/mmc) and fcc Al (space group Fm-3m).", "Cohesive energy: 4.92 eV per atom, from free atoms. The elements' own are Hf 6.69, Al 3.74. The calculated values leave out spin–orbit coupling, which lowers the cohesive energy of this crystal by 0.09 eV per atom, to 4.83. That estimate combines the change in its formation energy with those in the elements' own cohesive energies.", "Magnetism: no moments survive from a start with parallel spins.", "Band gap (r²SCAN+rVV10): none, so it is a metal. The density of states at the Fermi level, averaged over about 0.1 eV, is 0.26 per eV per atom.", "In r²SCAN+rVV10 it is a metal with spin–orbit coupling and without it. The coupling hardly changes the density of states at the Fermi level, though the value then rounds to 0.27.", "In r²SCAN+rVV10 the coupling hardly changes the formation energy."]}, "run_times": {"this_calculation": ["The learned potential PET-MAD, first guess at the structure, which DFT may not use (8 atoms): 7 s on 4 vCPUs (AMD EPYC).", "r²SCAN+rVV10 single point, 4 runs (8 atoms): from 4 s (243 k-points, light settings) to 6 s (243 k-points, spin-polarised, light settings) on 4 vCPUs (AMD EPYC), summing to 21 s.", "r²SCAN+rVV10 relaxation (8 atoms, 400 k-points, 5 steps): 9 s on 16 vCPUs (AMD EPYC).", "r²SCAN+rVV10 single point with band energies (8 atoms, 400 k-points, bands at 157 k-points): 8 s on 16 vCPUs (AMD EPYC).", "r²SCAN+rVV10 single point with density of states (8 atoms, 144 k-points, 1,152-point k-mesh for the density of states): 6 s on 4 vCPUs (AMD EPYC).", "r²SCAN+rVV10+SOC single point with density of states (8 atoms, 144 k-points, 1,152-point k-mesh for the density of states): 9 s on 16 vCPUs (AMD EPYC).", "Together these used 9.2 vCPU-minutes."]}}